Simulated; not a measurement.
{"formula": "AgBiZnF6", "space_group": "P-31c", "property": "infrared spectrum", "method": {"name": "r²SCAN, from the harmonic vibrations at Γ and the Born charges", "program": "dft", "known_error": "In our tests of r²SCAN on 200 measured infrared and Raman lines of 41 crystals, half of the frequencies were within 1.6% and nine in ten within 7%, soft ones worst, but no intensity was compared with a measurement."}, "notes": ["By symmetry, the optical modes are 3A1g + 8Eg, seen in Raman spectra alone; 5A2u + 9Eu, seen in infrared spectra alone; and 4A1u + 5A2g, seen in neither.", "Only a few kinds of bond are examined in naming a mode's motion, so it may also stretch others.", "The lines are at their harmonic, transverse frequencies, and a negative one is imaginary. Stability away from Γ wasn't calculated. Intensities are areas, averaged over directions and for a mole of the formula as it's written. A relative one has the largest as 100, and is null where symmetry forbids the line. Brackets give the direction of the field that is absorbed. Only the main shares of the kinetic energy are given.", "The values leave out spin–orbit coupling.", "The remaining notes are on the crystal's structure and ground state.", "r²SCAN puts Cu's and Ag's filled d levels too high, so such a compound's gap is typically 1 to 2 eV too narrow, and can close.", "With spin–orbit coupling a gap in r²SCAN is usually too narrow, so it needn't be nearer the real one than the gap without."], "caution": "Some of these results are doubtful; see the notes after them.", "structure": {"cell": {"a": 5.835, "c": 9.334}, "sites": [["Ag", "2b", 0, 0, 0], ["Bi", "2c", "1/3", "2/3", 0.25], ["Zn", "2d", "2/3", "1/3", 0.25], ["F", "12i", 0.0307, 0.3795, 0.6336]], "relaxed_in": "r²SCAN", "starting_structure": "a calculated one from the Alexandria database"}, "values": {"infrared_active_lines": 14, "strongest_line_cm-1": null, "as_calculated_for_the_unstable_structure": {"strongest_line_cm-1": 271, "its_intensity_km_per_mol": 904, "total_intensity_km_per_mol": 2404, "highest_polar_longitudinal_frequency_cm-1": 425, "lines": [{"frequency_cm-1": -67, "symmetry": "A2u (∥ c)", "relative_intensity": 1, "raman_active": false, "kinetic_energy": "F 75%"}, {"frequency_cm-1": -47, "symmetry": "A2g", "relative_intensity": null, "raman_active": false, "kinetic_energy": "Bi 65%, F 26%"}, {"frequency_cm-1": 41, "symmetry": "Eg", "relative_intensity": null, "raman_active": true, "kinetic_energy": "Bi 59%, F 27%"}, {"frequency_cm-1": 56, "symmetry": "Eu (⊥ c)", "relative_intensity": 0, "raman_active": false, "kinetic_energy": "F 63%, Ag 37%"}, {"frequency_cm-1": 65, "symmetry": "A2u (∥ c)", "relative_intensity": 1, "raman_active": false, "kinetic_energy": "Ag 58%, Bi 32%"}, {"frequency_cm-1": 67, "symmetry": "A2g", "relative_intensity": null, "raman_active": false, "kinetic_energy": "F 51%, Zn 27%, Bi 22%"}, {"frequency_cm-1": 78, "symmetry": "A1u", "relative_intensity": null, "raman_active": false, "kinetic_energy": "Ag 99%"}, {"frequency_cm-1": 89, "symmetry": "Eu (⊥ c)", "relative_intensity": 0, "raman_active": false, "kinetic_energy": "Ag 58%, F 28%"}, {"frequency_cm-1": 98, "symmetry": "Eu (⊥ c)", "relative_intensity": 7, "raman_active": false, "kinetic_energy": "Ag 73%"}, {"frequency_cm-1": 125, "symmetry": "Eg", "relative_intensity": null, "raman_active": true, "kinetic_energy": "F 89%"}, {"frequency_cm-1": 129, "symmetry": "A2u (∥ c)", "relative_intensity": 1, "raman_active": false, "kinetic_energy": "Zn 53%, F 30%"}, {"frequency_cm-1": 144, "symmetry": "A2g", "relative_intensity": null, "raman_active": false, "kinetic_energy": "F 52%, Zn 47%"}, {"frequency_cm-1": 149, "symmetry": "Eu (⊥ c)", "relative_intensity": 11, "raman_active": false, "kinetic_energy": "F 86%"}, {"frequency_cm-1": 157, "symmetry": "A1u", "relative_intensity": null, "raman_active": false, "kinetic_energy": "F 99%"}, {"frequency_cm-1": 161, "symmetry": "Eg", "relative_intensity": null, "raman_active": true, "kinetic_energy": "F 81%"}, {"frequency_cm-1": 186, "symmetry": "Eg", "relative_intensity": null, "raman_active": true, "kinetic_energy": "F 86%"}, {"frequency_cm-1": 190, "symmetry": "Eu (⊥ c)", "relative_intensity": 5, "raman_active": false, "kinetic_energy": "Zn 57%, F 31%"}, {"frequency_cm-1": 195, "symmetry": "Eu (⊥ c)", "relative_intensity": 78, "raman_active": false, "kinetic_energy": "F 85%"}, {"frequency_cm-1": 197, "symmetry": "A1g", "relative_intensity": null, "raman_active": true, "kinetic_energy": "F 100%"}, {"frequency_cm-1": 200, "symmetry": "Eg", "relative_intensity": null, "raman_active": true, "kinetic_energy": "F 49%, Zn 46%"}, {"frequency_cm-1": 256, "symmetry": "Eg", "relative_intensity": null, "raman_active": true, "kinetic_energy": "F 90%"}, {"frequency_cm-1": 271, "symmetry": "Eu (⊥ c)", "relative_intensity": 100, "raman_active": false, "kinetic_energy": "F 86%", "motion": "stretches Zn–F"}, {"frequency_cm-1": 271, "symmetry": "A2u (∥ c)", "relative_intensity": 10, "raman_active": false, "kinetic_energy": "F 93%"}, {"frequency_cm-1": 275, "symmetry": "A2g", "relative_intensity": null, "raman_active": false, "kinetic_energy": "F 92%", "motion": "stretches Zn–F"}, {"frequency_cm-1": 297, "symmetry": "A2u (∥ c)", "relative_intensity": 44, "raman_active": false, "kinetic_energy": "F 73%, Zn 23%", "motion": "stretches Zn–F"}, {"frequency_cm-1": 321, "symmetry": "Eg", "relative_intensity": null, "raman_active": true, "kinetic_energy": "F 99%"}, {"frequency_cm-1": 329, "symmetry": "Eu (⊥ c)", "relative_intensity": 0, "raman_active": false, "kinetic_energy": "F 100%"}, {"frequency_cm-1": 343, "symmetry": "Eg", "relative_intensity": null, "raman_active": true, "kinetic_energy": "F 80%, Zn 20%", "motion": "stretches Zn–F"}, {"frequency_cm-1": 357, "symmetry": "Eu (⊥ c)", "relative_intensity": 6, "raman_active": false, "kinetic_energy": "F 84%", "motion": "stretches Zn–F"}, {"frequency_cm-1": 394, "symmetry": "A1u", "relative_intensity": null, "raman_active": false, "kinetic_energy": "F 99%", "motion": "stretches Zn–F"}, {"frequency_cm-1": 400, "symmetry": "A1g", "relative_intensity": null, "raman_active": true, "kinetic_energy": "F 100%", "motion": "stretches Zn–F"}, {"frequency_cm-1": 401, "symmetry": "A2g", "relative_intensity": null, "raman_active": false, "kinetic_energy": "F 79%"}, {"frequency_cm-1": 415, "symmetry": "A1g", "relative_intensity": null, "raman_active": true, "kinetic_energy": "F 100%"}, {"frequency_cm-1": 423, "symmetry": "A1u", "relative_intensity": null, "raman_active": false, "kinetic_energy": "F 100%"}]}}, "ground_state": {"method": "r²SCAN", "program": "dft", "energy_above_hull_meV_per_atom": 95, "magnetic_order": "none"}, "notes_on_the_results": {"notes": ["No line or strength counts as a value, since the structure is unstable.", "The Born charges, as means over directions and each element's atoms, are 1.42 for Ag, 4.03 for Bi, 2.27 for Zn and −1.29 for F. A line's dipole needn't follow from the mean Born charges, since their principal values run from 3.06 to 4.52 for Bi, from 1.69 to 2.56 for Zn and from −2.07 to −0.58 for F.", "An imaginary frequency means that in r²SCAN the crystal would distort along that vibration. Moving the atoms along the vibration at 67i cm⁻¹ would lower the space group to P31c."]}, "run_times": {"this_property": ["r²SCAN DFPT Γ-point phonons, permittivity and Born charges with their ground state (18 atoms, 48 k-points, further k-points of its own for the field's response): 75 s on 16 vCPUs (Intel Xeon)."]}}